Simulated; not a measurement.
{"formula": "C10H14CoN8O2", "space_group": "P-1", "property": "electronic permittivity and Born charges", "method": {"name": "HSE06 perturbation theory, with the ions held, on the structure from r²SCAN+rVV10, in its magnetic order", "program": "dft", "known_error": "In our tests of HSE06 on 15 magnetic insulators, beside four in which it gave no value or didn't finish, the electronic permittivity was typically 6% from the measured one, and no crystal's mean error was much over 10%, except in two compounds of Eu, whose values were 20 and 51% too high, but no tested crystal was molecular or hydrogen-bonded or was made of layers or chains."}, "notes": ["The indices and the reflectance, at normal incidence, hold well below the gap and above the vibrations, and the polarisability is by Clausius and Mossotti's relation. A single permittivity is a mean over directions, and the single index and the reflectance follow from the mean electronic permittivity. The principal indices are listed lowest first, and the birefringence is their spread.", "Tensors have x along a and y in the plane of a and b, and a Born tensor is that of the atom at its site's listed position, with a row for each direction of the field. An element's sites are numbered in the structure's order.", "The structure's stability wasn't tested in HSE06.", "The remaining notes are on the crystal's structure and ground state.", "Without a U, the gap in r²SCAN+rVV10 of a compound with moments on an open d shell can be several times too narrow.", "r²SCAN+rVV10 can choose the wrong magnetic order, or give one to a crystal that really has none."], "values": {"electronic_permittivity": 2.68, "refractive_index": 1.64, "principal_refractive_indices": [1.532, 1.598, 1.769], "birefringence": 0.237, "reflectance_below_the_gap": 0.058, "electronic_polarisability_Å3_per_formula_unit": 28.8, "electronic_permittivity_tensor": [[2.52, -0.19, 0.07], [-0.19, 3.05, 0.13], [0.07, 0.13, 2.46]], "born_charges_e": [{"site": "Co", "mean": 2.52, "tensor": [[2.06, -0.11, 0.71], [0.01, 2.99, -0.02], [0.29, 0.13, 2.49]]}, {"site": "C1", "mean": 0.28, "tensor": [[0.66, 0.05, 0.11], [0.08, 0.2, -0.03], [0.22, -0.09, -0.02]]}, {"site": "C2", "mean": 1.37, "tensor": [[0.99, -1.03, -0.43], [-1.44, 2.5, 1.06], [-0.43, 0.76, 0.62]]}, {"site": "C3", "mean": 1.35, "tensor": [[0.32, -0.15, 0.15], [0.02, 3.37, -0.57], [0.08, -0.21, 0.36]]}, {"site": "C4", "mean": 1.33, "tensor": [[2.11, 0.08, 0.88], [0.2, 0.32, 0.3], [1.42, 0.18, 1.55]]}, {"site": "C5", "mean": 0.24, "tensor": [[0.04, -0.02, -0.16], [-0.08, 0.27, 0.08], [-0.32, 0.08, 0.42]]}, {"site": "O", "mean": -1.43, "tensor": [[-2.14, 0.07, -0.57], [-0.2, -0.79, -0.1], [-1.26, -0.06, -1.37]]}, {"site": "N1", "mean": -1.13, "tensor": [[-0.89, 0.52, 0.16], [0.67, -1.74, -0.48], [0.17, -0.32, -0.76]]}, {"site": "N2", "mean": -1.18, "tensor": [[-0.69, 0.08, -0.04], [-0.03, -2.18, 0.24], [0.05, 0.04, -0.67]]}, {"site": "N3", "mean": -1.65, "tensor": [[-0.81, 0.7, 0.25], [0.82, -3.51, -0.26], [0.26, -0.25, -0.61]]}, {"site": "N4", "mean": -0.87, "tensor": [[-0.89, -0.13, -0.68], [-0.04, -0.42, -0.24], [-0.34, -0.19, -1.3]]}, {"site": "H1", "mean": -0.01, "tensor": [[-0.06, -0.12, -0.04], [-0.02, -0.11, -0.06], [-0.06, -0.06, 0.15]]}, {"site": "H2", "mean": 0.04, "tensor": [[0.01, 0.03, -0.06], [-0.03, 0.07, 0.09], [0, 0.09, 0.05]]}, {"site": "H3", "mean": 0.13, "tensor": [[0.1, -0.01, 0], [-0.02, 0.21, -0.03], [-0.06, -0.03, 0.08]]}, {"site": "H4", "mean": 0.08, "tensor": [[0, -0.01, -0.07], [0.03, 0.12, 0], [0.03, 0.01, 0.12]]}, {"site": "H5", "mean": 0.03, "tensor": [[0.09, -0.06, 0.02], [-0.1, -0.03, -0.03], [0.04, -0.09, 0.02]]}, {"site": "H6", "mean": 0.03, "tensor": [[0.11, 0.03, 0.01], [0.07, 0, 0.04], [0.02, 0.09, -0.01]]}, {"site": "H7", "mean": 0.13, "tensor": [[0.03, 0.03, 0.08], [0.06, 0.22, 0], [0.04, -0.01, 0.13]]}]}, "structure": {"cell": {"a": 6.21, "b": 7.332, "c": 8.101, "alpha": 101.73, "beta": 105.94, "gamma": 100.51}, "sites": [["Co", "1a", 0, 0, 0], ["C", "2i", 0.1539, 0.8078, 0.5353], ["C", "2i", 0.2146, 0.6447, 0.9046], ["C", "2i", 0.2352, 0.3341, 0.8788], ["C", "2i", 0.4434, 0.1223, 0.288], ["C", "2i", 0.4333, 0.6867, 0.4036], ["O", "2i", 0.2357, 0.1231, 0.2607], ["N", "2i", 0.1723, 0.7903, 0.956], ["N", "2i", 0.2091, 0.1818, 0.9052], ["N", "2i", 0.273, 0.4942, 0.8361], ["N", "2i", 0.39, 0.7943, 0.5573], ["H", "2i", 0.0395, 0.6643, 0.5037], ["H", "2i", 0.096, 0.8719, 0.4259], ["H", "2i", 0.1454, 0.896, 0.6574], ["H", "2i", 0.3831, 0.3061, 0.5636], ["H", "2i", 0.335, 0.5361, 0.3651], ["H", "2i", 0.378, 0.7472, 0.291], ["H", "2i", 0.5019, 0.0489, 0.1829]], "relaxed_in": "r²SCAN+rVV10", "starting_structure": "a measured one from the Crystallography Open Database"}, "ground_state": {"method": "r²SCAN+rVV10", "program": "dft", "energy_above_hull_meV_per_atom": 226, "magnetic_order": "antiferromagnetic"}, "notes_on_the_results": {"notes": ["The remaining notes are on the crystal's structure and ground state.", "Its volume ends 8% smaller and its cell's c ends 6% shorter than in the measured structure from which it began. The calculation leaves out thermal and zero-point expansion."]}, "run_times": {"this_property": ["HSE06 single point (70 atoms, 8 k-points, spin-polarised): 3.3 min on 16 vCPUs (Intel Xeon).", "HSE06 DFPT permittivity and Born charges with their ground state (70 atoms, 8 k-points, further k-points of its own for the field's response, spin-polarised): 13 min on 32 vCPUs (Intel Xeon).", "Together these used 7.6 vCPU-hours."]}}